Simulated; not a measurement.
{"formula": "CrSbS4", "space_group": "C2/m", "property": "Bader charges", "method": {"name": "r²SCAN+rVV10, with Bader's analysis of the density", "program": "our DFT code", "known_error": "In our tests on over 100 crystals, our DFT code's and VASP's mean charges of an element differed by 0.01 e in the median, and by about 0.3 e at most, in perchlorates, where our DFT code's match a calculation with all the electrons."}, "notes": ["A Bader charge is not an oxidation state: in a salt it's usually smaller, and in an alloy it also counts how the atoms share the space.", "Our own script averages the atoms' charges, and gives any maximum of the density on a bond between two like atoms of a non-metal or metalloid to those atoms.", "The values leave out spin–orbit coupling.", "The remaining notes are on the crystal's structure and ground state.", "Without a U, the gap in r²SCAN+rVV10 of a compound with moments on an open d shell can be several times too narrow.", "r²SCAN+rVV10 can choose the wrong magnetic order, or give one to a crystal that really has none."], "structure": {"cell": {"a": 13.066, "b": 3.55, "c": 6.092, "beta": 116.8}, "sites": [["Cr", "2a", 0, 0, 0], ["Sb", "2d", 0, 0.5, 0.5], ["S", "4i", 0.1233, 0, 0.8015], ["S", "4i", 0.3851, 0, 0.7304]], "relaxed_in": "r²SCAN+rVV10", "starting_structure": "a calculated one from the Open Quantum Materials Database"}, "values": {"mean_charges_e": {"Cr": 1.42, "Sb": 1.71, "S": -0.78}, "mean_basin_volumes_Å3": {"Cr": 9.6, "Sb": 14.8, "S": 25.4}}, "ground_state": {"method": "r²SCAN+rVV10", "program": "our DFT code", "energy_above_hull_meV_per_atom": 19, "magnetic_order": "antiferromagnetic"}, "run_times": {"this_property": ["Our DFT code, r²SCAN+rVV10 single point with Bader charges (12 atoms, 225 k-points, spin-polarised): 20 s on 16 vCPUs (AMD EPYC)."]}}